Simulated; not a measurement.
{"formula": "NiB2O4", "space_group": "I-42d", "property": "Bader charges", "method": {"name": "r²SCAN+U (U = 2.4 eV on Ni), with Bader's analysis of the density", "program": "our DFT code", "known_error": "In our tests on over 100 crystals, our DFT code's and VASP's mean charges of an element differed by 0.01 e in the median, and by about 0.3 e at most, in perchlorates, where our DFT code's match a calculation with all the electrons."}, "notes": ["A Bader charge is not an oxidation state: in a salt it's usually smaller, and in an alloy it also counts how the atoms share the space.", "Our own script averages the atoms' charges, and gives any maximum of the density on a bond between two like atoms of a non-metal or metalloid to those atoms.", "The remaining notes are on the crystal's structure and ground state.", "In our tests on oxides of divalent Mn or Ni, the gap in r²SCAN with a U was mostly too narrow, by up to 1.8 eV.", "r²SCAN+U can choose the wrong magnetic order, or give one to a crystal that really has none."], "caution": "The crystal's structure or ground state is in some doubt; see the notes after the results.", "values": {"mean_charges_e": {"Ni": 1.38, "B": 2.44, "O": -1.56}, "mean_basin_volumes_Å3": {"Ni": 12.0, "B": 1.1, "O": 12.1}}, "structure": {"cell": {"a": 11.58, "c": 5.653}, "sites": [["Ni", "4a", 0, 0, 0], ["Ni", "8d", 0.418, 0.25, 0.125], ["B", "8d", 0.9994, 0.25, 0.125], ["B", "16e", 0.1486, 0.6851, 0.4468], ["O", "8d", 0.2508, 0.25, 0.125], ["O", "8d", 0.5859, 0.25, 0.125], ["O", "16e", 0.0696, 0.6604, 0.2462], ["O", "16e", 0.0732, 0.1861, 0.2945]], "relaxed_in": "r²SCAN+U (U = 2.4 eV on Ni)", "starting_structure": "a calculated one from the Open Quantum Materials Database"}, "ground_state": {"method": "r²SCAN+U", "program": "our DFT code", "energy_above_hull_meV_per_atom": 31, "magnetic_order": "ferrimagnetic", "kind_of_order_is_decided_in_this_method": false}, "notes_on_the_results": {"notes": ["The remaining notes are on the crystal's structure and ground state.", "The crystal lies 31 meV per atom above another structure of this formula, a measured one (COD 1510786) in space group C2/c.", "The magnetic order is undecided, since the lowest states are too close to rank with confidence.", "The gap depends on the order: in r²SCAN+U and on the same k-points, another state, with opposed spins and no net moment, has a gap that is 0.23 eV wider."]}, "run_times": {"this_property": ["Our DFT code, r²SCAN+U single point with Bader charges (42 atoms, 160 k-points, spin-polarised): 2.1 min on 16 vCPUs (AMD EPYC)."]}}